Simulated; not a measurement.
{"formula": "Sr2CoSbO6", "space_group": "I4/mmm", "property": "magnetic ground state among collinear orders", "method": {"name": "r²SCAN+U (U = 2.3 eV on Co)", "program": "dft", "known_error": "On oxides and halides with a U in our tests, it told rightly whether a magnet has a net moment or is an antiferromagnet in 158 of 184, missed measured ordered moments by 0.3 μB on average, and gave an order to 10 of 11 that really have none. Its competing phases and elements may have used any of our builds. Put on one zero, their energies agreed within 0.13 meV per atom in nine of ten, but about one magnetic run in fifty ended in another state."}, "notes": ["The moments are spins alone, and a site's is that within a sphere whose radius is about 0.4 of its atom's shortest bond.", "A label such as O1 counts that element's sites, in the structure's order.", "The values with spin–orbit coupling rest on a further run, with no atom moved and the spins started along c. All the others leave it out.", "In our tests on oxides, the gap in r²SCAN with a U missed measured ones by 0.5 eV on average, and was about as often too wide as too narrow.", "With a U, an order of the d orbitals can distort a crystal far more than it really does."], "caution": "Some of these results are doubtful; see the notes after them.", "values": {"magnetic_order": "antiferromagnetic", "kind_of_order_is_decided_in_this_method": false, "net_moment_μB_per_formula_unit": 0.0, "site_moments_μB": {"Co": [2.98, -2.98], "O1": [0.13, -0.13], "O2": [0.05, -0.05]}, "with_spin_orbit": {"sizes_of_spin_moments_μB": {"Co": 2.98}}, "without_it_on_the_same_k_points": {"sizes_of_spin_moments_μB": {"Co": 2.98}}, "list_of_orders": [{"order": "the ground state's order (spins opposed in all of the Co–Co pairs at 5.57 Å and none at 5.66 Å)", "energy_meV_per_magnetic_atom": -67}, {"order": "spins opposed in half of the Co–Co pairs at 5.57 Å and all at 5.66 Å", "energy_meV_per_magnetic_atom": -61}, {"order": "spins opposed in half of the Co–Co pairs at 5.57 Å and half at 5.66 Å", "energy_meV_per_magnetic_atom": -46}, {"order": "parallel spins", "energy_meV_per_magnetic_atom": 0}]}, "structure": {"cell": {"a": 5.66, "c": 7.743}, "sites": [["Sr", "4d", 0, 0.5, 0.25], ["Co", "2a", 0, 0, 0], ["Sb", "2b", 0, 0, 0.5], ["O", "4e", 0, 0, 0.2435], ["O", "8h", 0.2551, 0.2551, 0]], "relaxed_in": "r²SCAN+U (U = 2.3 eV on Co)", "starting_structure": "a calculated one from the Open Quantum Materials Database"}, "ground_state": {"method": "r²SCAN+U", "program": "dft", "energy_above_hull_meV_per_atom": 12}, "notes_on_the_results": {"notes": ["By their coarse meshes of k-points, the list's energies can be several meV off.", "The crystal's relaxation began in space group Fm-3m with 10 atoms in the primitive cell, and didn't keep that symmetry.", "Another structure of this formula, one from the Materials Project in space group C2/m, lies 7 meV per atom below the crystal.", "Spins are opposed in all of the Co–Co pairs at 5.57 Å and in none at 5.66 Å. The spins form alternating (001) layers, 3.9 Å apart. In the usual cubic axes of the undistorted crystal, they are (100) layers.", "This is the lowest state found from five collinear starts. The list's distances and energies, per Co, are from rougher runs with fewer k-points, on the structure relaxed from parallel spins. With the two compared states relaxed and with the full k-points, this state lies 68 meV per Co below parallel spins. The list leaves out the state without moments, which lies at +770.", "The electrons with a U may settle in several states, and this is the lowest that a search found in this cell. The orbitals with a U have less symmetry than the starting structure, and the atoms were free to follow. A run that starts from free atoms' orbitals, with high parallel spins, ends instead in a metal. That lies 66 meV per atom above the lowest state that a search of the orbitals finds, with both on a starting guess that a learned potential had relaxed and DFT hadn't."]}}